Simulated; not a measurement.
{"formula": "Nb2NiSe4S2", "space_group": "C2/m", "property": "optical response and colour of a metal", "method": {"name": "r²SCAN+rVV10", "program": "dft", "known_error": "In our tests on 21 metals, its reflectance near 633 nm missed the measured one by 4 percentage points in the median, but by 19 to 28 in copper, TiN and AuAl₂, and in an earlier test by 38 in VN."}, "notes": ["The spectrum is that of independent particles, without local fields or spin–orbit coupling. The free electrons' damping isn't calculated, but taken as 0.1 eV. The transitions between bands are smeared by 0.1 eV, and their lifetimes, which would smooth peaks and dips, are left out.", "A reflectance is a flat surface's at normal incidence, and the colour is that of its mirror reflection in daylight. They and ε are means over polarisations. The film is free-standing and has that mean ε, and the sunlight is AM1.5G. The sphere is far smaller than the wavelength, and a value for a range is a mean over photon energy. The dip is the lowest clear local minimum from 390 to 750 nm, and its place is only rough.", "The lowest plasmon is taken as the first energy at which ε₁ rises through zero with an ε₂ under 2, or under 5 if that zero is sharp. The strongest peak of energy loss can lie far higher. Over 8 eV ε₁ often grazes zero, so the plasmon can be many eV wide, and another zero could have counted. Its energy hasn't been tested against measurement."], "caution": "Some of these results are doubtful; see the notes after them.", "structure": {"cell": {"a": 12.47, "b": 3.351, "c": 10.54, "beta": 120.79}, "sites": [["Ni", "2a", 0, 0, 0], ["Nb", "4i", 0.321, 0, 0.7157], ["Se", "4i", 0.2165, 0, 0.1228], ["Se", "4i", 0.3485, 0, 0.4731], ["S", "4i", 0.01, 0, 0.2136]], "relaxed_in": "r²SCAN+rVV10", "starting_structure": "a calculated one from the Open Quantum Materials Database"}, "values": {"unscreened_plasma_energy_of_free_electrons_eV": 2.03, "least_unscreened_plasma_energy_over_polarisations_eV": 0.33, "polarisation_of_plasmon_and_onset": "in the direction in which the crystal conducts best", "lowest_plasmon_eV": 20.79, "interband_onset_eV": null, "reflectance_percent": {"450 nm": 32, "550 nm": 38, "633 nm": 37, "650 nm": 37}, "permittivity_at_633_nm": {"ε1": 10, "ε2": 9.6}, "dip_in_reflectance": {"wavelength_nm": 450, "reflectance_percent": 32}, "interband_ε2": {"0.5 eV": 9.0, "0.75 eV": 5.8, "1 eV": 4.6, "1.25 eV": 8.0, "1.5 eV": 6.6, "2 eV": 9.6, "3 eV": 8.8, "5 eV": 10}, "colour_CIELAB": {"L*": 67, "a*": -3, "b*": 5, "C*": 6}, "sunlight_absorbed_by_an_opaque_piece_percent": 63, "daylight_through_a_10_nm_film_percent": 38, "width_of_hyperbolic_range_eV": 0.44, "absorption_of_a_small_sphere_in_water_um2_per_um3": {"400 to 700 nm": 10, "700 to 1350 nm": 4.6}, "mean_interband_ε2_from_800_to_2500_nm": 6.4}, "ground_state": {"method": "r²SCAN+rVV10", "program": "dft", "energy_above_hull_meV_per_atom": 42, "magnetic_order": "none"}, "notes_on_the_results": {"notes": ["The free electrons' plasma energy is 2.03 eV (3.4 along b, 1.0 perpendicular to the ab plane and 0.3 along a). The plasmon is given for light polarised in the direction in which the crystal conducts best. That polarisation's ε₁ first rises through zero at 1.04 eV, but with an ε₂ of 6.1 that is too damped to count as a plasmon. The lowest zero that is sharp, or has little loss, is the plasmon at 20.79 eV.", "Up to 8 eV, the mean ε₂ of the transitions between bands has local peaks of 11 at 2.3 eV and 12 at 4.3 eV. For light polarised in the direction in which the crystal conducts best, the ε₂ of the transitions between bands is already over 1 at 0.3 eV, the lowest energy that is looked at, so no onset is given. A clear window, in which it stays under 1 just above the plasmon, is looked for only where the plasmon lies under 5 eV.", "At 633 nm, by axis, ε is 7.7 + 9.0i along b, 11 + 6.7i at 24° from c and 12 + 13i at 55° from a. Depending on the polarisation, the reflectance runs from 33 to 43%, a contrast of 10 points.", "Between 0.5 and 5 eV, a small sphere of it in water absorbs with its most prominent peak at 0.99 eV, where its cross-section for each volume is 5.7 μm² per μm³ and ε is −1.8 + 6.6i for the polarisation that absorbs most. By 5 eV that cross-section has risen further, to 43. The sphere's plasmon needs ε₁ near −3.5 and a small ε₂.", "From 0.3 eV, the lowest energy that is looked at, to 0.74 eV the crystal is hyperbolic: ε₁ is negative for one polarisation and positive for another, and in both larger in size than ε₂. The loss matters least at 0.30 eV, where ε is −88 + 65i along b and 11 + 1.0i at 13° from a. Its upper end is set by the negative ε₁, and just beyond it ε is −12 + 13i along b.", "Local fields would change ε most for light polarised perpendicular to its layers. Its free electrons move almost only along one direction. Such a metal often opens a gap by a Peierls distortion, which needs a larger cell or less symmetry than the relaxation allows."]}, "run_times": {"this_property": ["r²SCAN+rVV10 single point with independent-particle optics (9 atoms, 400 k-points, 131 bands, k·p interpolation between the k-points): 46 s on 16 vCPUs (AMD EPYC)."]}}